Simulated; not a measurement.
{"formula": "Ba2SrCa", "space_group": "P2/m", "property": "magnetic ground state among collinear orders", "method": {"name": "r²SCAN", "program": "dft", "known_error": "On metals with no moment on V to Ni or in an f shell in our tests, it told rightly whether a magnet has a net moment or is an antiferromagnet in 4 of 7, gave moments to 7 of 18 that have no magnetic order, and made weak magnets' moments several times too large. Its competing phases and elements may have used any of our builds. Put on one zero, their energies agreed within 0.13 meV per atom in nine of ten, but about one magnetic run in fifty ended in another state."}, "notes": ["The moments are spins alone, and a site's is that within a sphere whose radius is about 0.4 of its atom's shortest bond."], "caution": "Some of these results are doubtful; see the notes after them.", "structure": {"cell": {"a": 4.241, "b": 6.476, "c": 8.804, "beta": 108.11}, "sites": [["Ba", "2m", 0.2354, 0, 0.7437], ["Sr", "1b", 0, 0.5, 0], ["Ca", "1h", 0.5, 0.5, 0.5]], "relaxed_in": "r²SCAN", "starting_structure": "a calculated one from the Alexandria database"}, "values": {"magnetic_order": "antiferromagnetic", "kind_of_order_is_decided_in_this_method": true, "net_moment_μB_per_formula_unit": 0.0}, "ground_state": {"method": "r²SCAN", "program": "dft", "energy_above_hull_meV_per_atom": 26}, "notes_on_the_results": {"notes": ["By their coarse meshes of k-points, the list's energies can be several meV off.", "Spins are parallel out to 6.38 Å, and opposed in all of the Ba–Ba pairs at 6.48 Å and in none at 6.65 Å. The spins form alternating (010) layers, 6.5 Å apart. Only some starts reach its moments, and DFT often gives such a metal moments that the real one lacks, so this one's may not be real.", "This is the lowest state found from 13 collinear starts. The list's distances and energies, per Ba, are from rougher runs with fewer k-points, on one structure close to the final one. With the two compared states relaxed and with the full k-points, this state lies 38 meV per Ba below the state without moments.", "A start with parallel spins that is relaxed from this order's structure ends 10.2 meV per Ba above it. So the larger difference holds a change of structure, and isn't only a coupling of the spins."]}}